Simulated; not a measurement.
{"formula": "Li3In2", "space_group": "R-3m", "property": "plasma frequency and Fermi velocity", "method": {"name": "r²SCAN", "program": "The DFT code and BoltzTraP2 26.3.1", "known_error": "In our tests on 28 metals, its plasma frequencies missed the measured ones by 13% in the median and were mostly too high, most of all in the magnets Fe and FeSn, at 1.7 and 2.6 times the measured."}, "notes": ["BoltzTraP2 interpolated the bands from 264 irreducible k-points. The sums over the Fermi surface are at 300 K, without spin–orbit coupling. The plasma frequency is Drude's, unscreened. All electrons are taken to have one mean free path λ, which isn't calculated. Correlations that make electrons heavier are left out."], "structure": {"cell": {"a": 4.732, "c": 14.652}, "sites": [["Li", "3a", 0, 0, 0], ["Li", "6c", 0, 0, 0.4037], ["In", "6c", 0, 0, 0.2065]], "relaxed_in": "r²SCAN", "starting_structure": "a measured one from the Crystallography Open Database"}, "values": {"plasma_frequency_eV": 5.46, "rms_fermi_velocity_1e5_m_per_s": 10.4, "resistivity_times_mean_free_path_1e-16_ohm_m2": 17.3, "lowest_plasma_frequency_eV": 4.75, "highest_plasma_frequency_eV": 5.79, "resistivity_times_mean_free_path_along_best_axis_1e-16_ohm_m2": 15.6, "resistivity_times_mean_free_path_along_worst_axis_1e-16_ohm_m2": 22.0}, "ground_state": {"method": "r²SCAN", "program": "dft", "energy_above_hull_meV_per_atom": 0, "magnetic_order": "none"}, "notes_on_the_results": {"notes": ["The plasma frequency is 5.79 eV in the ab plane and 4.75 along c, with a root mean square of 5.46. On their own k-mesh, these sums have 0.20 states per eV and atom at the Fermi level.", "The resistivity times λ is 15.6 × 10⁻¹⁶ Ω m² in the ab plane and 22.0 along c, with a harmonic mean of 17.3."]}, "run_times": {"this_property": ["r²SCAN single point with band energies, 3 runs (5 atoms, 675 k-points): from 7 s (bands at 94 k-points) to 12 s (bands at 320 k-points) on 4 vCPUs (AMD EPYC), summing to 31 s.", "BoltzTraP2, band interpolation and Boltzmann transport, 2 runs (5 atoms, 3 bands): 5 s (94 irreducible k-points) and 7 s (264 irreducible k-points) on 4 vCPUs.", "Together these used 2.9 vCPU-minutes."]}}